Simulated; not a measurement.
{"formula": "Nb5Sb4", "space_group": "I4/m", "property": "surface energy and work function", "of": {"face": "(1 1 0)", "termination": "Sb, with Nb at 0.22 Å beneath it as cut"}, "method": {"name": "r²SCAN on a slab", "program": "dft", "known_error": "In our r²SCAN tests, work functions were 0.2 eV too low on average and up to 0.7 (37 faces of 16 crystals), and five elements' mean surface energies within 21% of measurement; compounds' are untested."}, "notes": ["The surface stress is rough: in our test on one face of a metal, it went from 0.8 to 1.9 N/m with the mesh and the thickness.", "The cut breaks 7.6 Nb–Nb (3.38 Å) and 7.6 Nb–Sb (2.80 Å) bonds per nm², for the two new faces together.", "The slab is bare and stoichiometric. A learned potential (PET-OMat) chose its cut and starting positions, from which r²SCAN relaxed it. A reconstruction may have been missed, and no other thickness was tried.", "The values leave out spin–orbit coupling."], "caution": "The crystal's structure or ground state is in some doubt; see the notes after the results.", "values": {"surface_energy_J_per_m2": 0.73, "work_function_eV": 4.18, "tensile_surface_stress_averaged_over_directions_N_per_m": -0.3, "outer_atoms_move_out_from_slab_middle_A": {"Sb": 0.02}}, "structure": {"cell": {"a": 10.386, "c": 3.581}, "sites": [["Nb", "2a", 0, 0, 0], ["Nb", "8h", 0.3114, 0.3734, 0], ["Sb", "8h", 0.0543, 0.2914, 0]], "relaxed_in": "r²SCAN", "starting_structure": "a measured one from the Crystallography Open Database", "slab": {"atoms": 18, "thickness_A": 14.7, "surface_cell": {"a": 3.58, "b": 7.56, "gamma": 76.3}}}, "ground_state": {"method": "r²SCAN", "program": "dft", "energy_above_hull_meV_per_atom": 0, "magnetic_order": "none"}, "notes_on_the_results": {"notes": ["The remaining notes are on the crystal's structure and ground state.", "Learned potentials relaxed some other structures of this formula and put them higher, and DFT didn't calculate them, so one may still be lower."]}, "run_times": {"this_property": ["The learned potential PET-OMat, first guess at the structure, which DFT may not use (9 atoms): 7 s on 4 vCPUs (AMD EPYC).", "The learned potential PET-OMat, screening and relaxations of candidate slabs, 3 runs (at most 112 atoms): from 31 s (1 face) to 2.8 min (15 faces) on 16 vCPUs, summing to 3.9 min.", "r²SCAN relaxation in a fixed cell (18 atoms, 55 k-points, cell with vacuum, 5 steps): 72 s on 4 vCPUs (Intel Xeon 6975P-C).", "r²SCAN single point, 2 runs: 72 s (18 atoms, 128 k-points, cell with vacuum) and 3.7 min (9 atoms, 1,152 k-points) on 4 vCPUs (Intel Xeon).", "r²SCAN relaxation in a fixed cell, 2 runs (cell with vacuum, 7 steps): 28 s (27 atoms, 44 k-points) and 2.0 min (36 atoms, 33 k-points) on 16 vCPUs.", "r²SCAN single point, 4 runs: from 50 s (9 atoms, 1,248 k-points) to 2.1 min (36 atoms, 64 k-points, cell with vacuum) on 16 vCPUs (Intel Xeon), summing to 5.3 min.", "Together these used 3.5 vCPU-hours.", "These runs were for 3 cuts of its faces together."]}}